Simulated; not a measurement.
{"formula": "Y2Rh3Al5", "space_group": "Cmc2_1", "property": "plasma frequency and Fermi velocity", "method": {"name": "r²SCAN", "program": "The DFT code and BoltzTraP2 26.3.1", "known_error": "In our tests on 28 metals, its plasma frequencies missed the measured ones by 13% in the median and were mostly too high, most of all in the magnets Fe and FeSn, at 1.7 and 2.6 times the measured."}, "notes": ["BoltzTraP2 interpolated the bands from 1955 irreducible k-points. The sums over the Fermi surface are at 300 K, without spin–orbit coupling. The plasma frequency is Drude's, unscreened. All electrons are taken to have one mean free path λ, which isn't calculated. Correlations that make electrons heavier are left out."], "structure": {"cell": {"a": 4.237, "b": 24.727, "c": 6.751}, "sites": [["Y", "4a", 0, 0.0236, 0], ["Y", "4a", 0, 0.3248, 0.0705], ["Rh", "4a", 0, 0.1091, 0.755], ["Rh", "4a", 0, 0.2708, 0.5905], ["Rh", "4a", 0, 0.4513, 0.7867], ["Al", "4a", 0, 0.0988, 0.3774], ["Al", "4a", 0, 0.2067, 0.8911], ["Al", "4a", 0, 0.2134, 0.2831], ["Al", "4a", 0, 0.3707, 0.5358], ["Al", "4a", 0, 0.4447, 0.1685]], "relaxed_in": "r²SCAN", "starting_structure": "a calculated one from the Alexandria database"}, "values": {"plasma_frequency_eV": 3.24, "rms_fermi_velocity_1e5_m_per_s": 3.87, "resistivity_times_mean_free_path_1e-16_ohm_m2": 19.1, "lowest_plasma_frequency_eV": 1.92, "highest_plasma_frequency_eV": 4.49, "resistivity_times_mean_free_path_along_best_axis_1e-16_ohm_m2": 10.5, "resistivity_times_mean_free_path_along_worst_axis_1e-16_ohm_m2": 48.6}, "ground_state": {"method": "r²SCAN", "program": "dft", "energy_above_hull_meV_per_atom": 104, "magnetic_order": "none"}, "notes_on_the_results": {"notes": ["The plasma frequency is 4.49 eV along a, 2.76 along c and 1.92 along b, with a root mean square of 3.24. On their own k-mesh, these sums have 0.47 states per eV and atom at the Fermi level.", "The resistivity times λ is 10.5 × 10⁻¹⁶ Ω m² along a, 24.2 along c and 48.6 along b, with a harmonic mean of 19.1."]}, "run_times": {"this_property": ["r²SCAN single point with band energies, 11 runs (20 atoms, 120 k-points): from 37 s (bands at 62 k-points) to 3.5 min (bands at 744 k-points) on 16 vCPUs (Intel Xeon), summing to 18 min.", "BoltzTraP2, band interpolation and Boltzmann transport, 5 runs (20 atoms, 13 bands): from 3 s (307 irreducible k-points) to 26 s (1,955 irreducible k-points) on 4 vCPUs (AMD EPYC), summing to 44 s.", "Together these used 4.7 vCPU-hours."]}}